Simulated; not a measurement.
{"formula": "MgScRhO4", "space_group": "Imma", "property": "phonon spectrum", "method": {"name": "harmonic phonons by finite displacements in r²SCAN", "program": "The DFT code for the forces and phonopy 4.13 for the interpolation, with our own scripts for the force constants and sums", "known_error": "In our tests of r²SCAN on insulators without moments, the highest optical frequency at Γ, without any longitudinal shift, was typically 1.3% from the measured one (91 crystals) and the entropy at 298 K 1.2% (62), with nine in ten within about 6 and 4%, but one soft polar mode was 30% too low."}, "notes": ["The force constants are from frozen waves at 5 distinct wavevectors, on a superlattice that is at least 12 Å across.", "The LO–TO splitting is from Born charges and ε∞ found by perturbation theory with r²SCAN.", "The optical frequencies at Γ are without the shift of the longitudinal modes.", "The sums over the modes are given whether or not the crystal survives to each temperature, and leave out anharmonicity and thermal expansion.", "An instability between the calculated wavevectors could be missed, as could a weak one to a uniform strain.", "The Debye temperature is that of a Debye spectrum with the same mean frequency, and can lie far from the usual one, which rests on the sound waves.", "The dispersion's lines are in the reciprocal axes of the conventional cell, and run from Γ up to the wave that doubles the primitive cell. A point with * is interpolated, which is least sure for the lowest branches, and can make a real mode imaginary. At ζ = 0 the longitudinal modes have their shift for that direction.", "Wavevectors q are in the reciprocal axes of the conventional cell.", "The remaining notes are on the crystal's structure and ground state.", "In our tests on compounds of Rh, Ir, Pd, Pt or Au with oxygen or a halogen, the gap in r²SCAN was typically 30 to 50% narrower than HSE06's, which may itself be too wide."], "values": {"has_imaginary_modes": false, "highest_frequency_cm-1": 688, "optical_frequencies_at_gamma_cm-1": [144, 153, 161, 174, 175, 225, 235, 241, 272, 292, 310, 329, 339, 390, 390, 390, 402, 405, 416, 417, 433, 433, 434, 446, 458, 460, 473, 486, 513, 521, 525, 561, 564, 570, 574, 603, 607, 622, 647], "highest_longitudinal_frequency_at_gamma_cm-1": 688, "frequencies_at_zone_boundary_cm-1": {"q = (0, 1/2, 1/2)": [93, 104, 139, 140, 146, 164, 164, 196, 211, 215, 242, 273, 289, 304, 336, 341, 344, 370, 386, 400, 405, 408, 408, 420, 447, 450, 462, 469, 483, 494, 515, 535, 535, 541, 552, 555, 561, 571, 611, 613, 666, 667], "q = (1/2, 0, 1/2)": [94, 94, 137, 149, 159, 164, 166, 184, 218, 255, 264, 275, 297, 324, 332, 339, 353, 361, 395, 400, 409, 410, 419, 431, 437, 454, 468, 477, 477, 494, 509, 513, 518, 526, 557, 558, 592, 596, 603, 611, 650, 663], "q = (1/2, 1/2, 0)": [121, 121, 135, 135, 192, 192, 211, 211, 228, 228, 262, 262, 270, 270, 327, 327, 362, 362, 397, 397, 406, 406, 425, 425, 436, 436, 469, 469, 485, 485, 530, 530, 538, 538, 554, 554, 576, 576, 615, 615, 642, 642], "q = (0, 0, 1)": [124, 127, 128, 132, 166, 186, 186, 187, 195, 219, 264, 287, 296, 297, 307, 336, 373, 398, 403, 404, 408, 413, 424, 429, 432, 442, 447, 471, 474, 491, 524, 535, 536, 541, 541, 566, 583, 591, 596, 603, 632, 653]}, "dispersion_cm-1": {"(ζ, 0, 0)": {"ζ = 0": [0, 0, 0, 144, 155, 161, 175, 179, 225, 235, 241, 272, 292, 310, 339, 343, 390, 390, 390, 405, 408, 416, 433, 433, 434, 446, 458, 460, 473, 486, 513, 521, 523, 525, 561, 570, 574, 603, 607, 622, 647, 676], "ζ = 1/2*": [89, 104, 141, 143, 163, 176, 188, 209, 217, 232, 264, 265, 306, 313, 317, 352, 353, 368, 396, 409, 415, 420, 423, 429, 430, 436, 453, 472, 481, 484, 518, 519, 522, 539, 548, 570, 575, 596, 603, 631, 638, 652], "ζ = 1": [124, 127, 128, 132, 166, 186, 186, 187, 195, 219, 264, 287, 296, 297, 307, 336, 373, 398, 403, 404, 408, 413, 424, 429, 432, 442, 447, 471, 474, 491, 524, 535, 536, 541, 541, 566, 583, 591, 596, 603, 632, 653]}, "(0, ζ, 0)": {"ζ = 0": [0, 0, 0, 152, 153, 161, 174, 190, 225, 235, 241, 272, 292, 310, 329, 339, 390, 390, 398, 402, 405, 416, 417, 433, 434, 437, 446, 458, 460, 473, 513, 521, 525, 544, 561, 564, 570, 574, 603, 622, 647, 688], "ζ = 1/2*": [95, 101, 152, 155, 157, 174, 175, 184, 201, 211, 232, 273, 311, 312, 324, 327, 346, 376, 390, 393, 394, 401, 413, 442, 443, 455, 458, 469, 473, 476, 520, 540, 541, 541, 549, 554, 571, 572, 607, 620, 639, 677], "ζ = 1": [124, 127, 128, 132, 166, 186, 186, 187, 195, 219, 264, 287, 296, 297, 307, 336, 373, 398, 403, 404, 408, 413, 424, 429, 432, 442, 447, 471, 474, 491, 524, 535, 536, 541, 541, 566, 583, 591, 596, 603, 632, 653]}, "(0, 0, ζ)": {"ζ = 0": [0, 0, 0, 144, 153, 161, 174, 175, 225, 237, 272, 274, 292, 310, 329, 339, 390, 390, 390, 402, 416, 417, 417, 433, 434, 446, 452, 458, 473, 486, 513, 519, 521, 525, 561, 564, 574, 601, 603, 607, 647, 682], "ζ = 1/2*": [67, 67, 126, 155, 157, 171, 171, 172, 189, 222, 254, 264, 296, 318, 334, 337, 379, 395, 397, 399, 416, 420, 427, 435, 437, 439, 449, 456, 472, 490, 516, 522, 523, 535, 558, 567, 581, 597, 598, 609, 645, 670], "ζ = 1": [124, 127, 128, 132, 166, 186, 186, 187, 195, 219, 264, 287, 296, 297, 307, 336, 373, 398, 403, 404, 408, 413, 424, 429, 432, 442, 447, 471, 474, 491, 524, 535, 536, 541, 541, 566, 583, 591, 596, 603, 632, 653]}}, "density_of_states": {"bin_width_cm-1": 40, "percent_of_modes": [0, 1, 3, 6, 9, 5, 4, 6, 5, 7, 12, 9, 5, 11, 6, 6, 4, 0]}, "mean_frequency_cm-1": 388, "mean_frequency_by_element_cm-1": {"Mg": 335, "Sc": 279, "Rh": 242, "O": 465}, "debye_temperature_of_the_mean_frequency_K": 744, "widest_gap_cm-1": 15, "branch_groups": [{"branches": 30, "range_cm-1": [0, 494], "kinetic_energy_percent": {"O": 45, "Rh": 19, "Sc": 18, "Mg": 17}}, {"branches": 12, "range_cm-1": [509, 688], "kinetic_energy_percent": {"O": 86}}], "zero_point_energy_meV_per_atom": 72.2, "vibrational_free_energy_meV_per_atom": {"50 K": 72, "100 K": 71, "200 K": 65, "298 K": 52, "600 K": -22, "1000 K": -176}, "vibrational_entropy_J_per_K_mol_atoms": {"50 K": 0.6, "100 K": 2.8, "200 K": 9.4, "298 K": 15.9, "600 K": 30.6, "1000 K": 42.7}, "isochoric_heat_capacity_J_per_K_mol_atoms": {"50 K": 1.5, "100 K": 5.6, "200 K": 13.8, "298 K": 18.4, "600 K": 23.0, "1000 K": 24.2}, "isochoric_specific_heat_at_298_K_J_per_g_K": 0.546, "mean_on_site_force_constant_N_per_m": {"Mg": 183, "Sc": 256, "Rh": 462, "O": 220}, "rms_displacement_along_one_axis_at_298_K_Å": {"Mg": 0.074, "Sc": 0.07, "Rh": 0.056, "O": 0.072}, "rms_displacement_along_one_axis_at_0_K_Å": {"Mg": 0.05, "Sc": 0.042, "Rh": 0.03, "O": 0.052}, "rms_displacement_by_axis_at_298_K_Å": {"Mg": {"a": 0.075, "b": 0.069, "c": 0.077}, "Sc": {"a": 0.062, "b": 0.074, "c": 0.074}, "Rh": {"a": 0.058, "b": 0.053, "c": 0.057}, "O": {"a": 0.072, "b": 0.071, "c": 0.074}}}, "structure": {"cell": {"a": 6.171, "b": 6.168, "c": 8.376}, "sites": [["Mg", "4e", 0, 0.25, 0.6334], ["Sc", "4c", 0.25, 0.25, 0.25], ["Rh", "4a", 0, 0, 0], ["O", "8h", 0, 0.0215, 0.2471], ["O", "8i", 0.2249, 0.25, 0.9969]], "relaxed_in": "r²SCAN", "starting_structure": "a calculated one from the Alexandria database"}, "ground_state": {"method": "r²SCAN", "program": "dft", "energy_above_hull_meV_per_atom": 9, "magnetic_order": "none"}, "notes_on_the_results": {"notes": ["The zone's boundary is listed only where a wave doubles the cell. The softest mode there has 35% of its kinetic energy on Rh, 30% on O and 29% on Sc."]}, "run_times": {"this_property": ["r²SCAN single point (14 atoms, 6×6×6 k-mesh): 17 s on 4 vCPUs (AMD EPYC).", "r²SCAN single point, 64 runs: from 9 s (14 atoms, 6×6×6 k-mesh) to 31 s (28 atoms, 108 k-points) on 16 vCPUs (AMD EPYC), summing to 24 min.", "r²SCAN DFPT permittivity and Born charges with their ground state (14 atoms, 5×5×5 k-mesh, further k-points of its own for the field's response): 32 s on 16 vCPUs (AMD EPYC).", "phonopy, phonon spectrum and thermal properties from given force constants (14 atoms): 8 s on 4 vCPUs (AMD EPYC).", "phonopy, phonon density of states from given force constants (14 atoms): 5 s on 4 vCPUs (AMD EPYC).", "phonopy, phonon dispersion from given force constants (14 atoms): 1 s on 4 vCPUs (AMD EPYC).", "Together these used 6.5 vCPU-hours."]}}